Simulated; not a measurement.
{"step": "SiCl* + H* → HCl* + Si*", "covered_by": "Si*, 16 in the cell, or 15.3 a nm²", "face": "δ-Ni₂Si(100)", "about": "Part of a network of reactions for the thermal atomic layer deposition of Ni2Si on itself. The slab was cut from the crystal at rev-vdW-DF2's lattice (a = 5.016, b = 3.715, c = 7.040 Å), and is 6.9 Å thick, with its lowest 44% of atoms held and Ni outermost. In rev-vdW-DF2 it had the lowest surface energy, by only 1 to 3%, of 57 endings of 9 low-index faces that aren't polar, each in its smallest cell, at chemical potentials midway between those of the film's equilibria with its two neighbouring solids. In rev-vdW-DF2's tests of this slab with Cl, CO and an adatom, a finer k-mesh than the energies' moved an energy of adsorption by up to 0.007 eV (0.5%), a wider cell (where the site was the same) by 0.009 eV (0.7%), and more held layers by 0.07 eV (5.0%), where the percentages are of those energies' mean size. The film is taken to be this form of the crystal, though it may grow in another, or be amorphous.", "method": "Plane-wave PAW DFT in our DFT code. rev-vdW-DF2 made the structures and vibrations, from starts that learned potentials proposed, and r²SCAN+rVV10, optB88-vdW and RPBE are single points on those structures. optB88-vdW is close kin to rev-vdW-DF2, so their agreement shows little. RPBE has no dispersion, so it binds large fragments too weakly, to the slab and to each other. A star marks what is adsorbed. Energies are electronic, with no zero-point energy unless they say so. PET-MAD ran with D3 dispersion. The slab is Ni48Si24, with its lowest 32 atoms held, in a cell of 1.05 nm² by 25 Å, with a dipole correction. Its k-mesh is 2×2 shifted for structures and 3×3 for energies, which are extrapolated from a Gaussian smearing of 0.2 eV. Each energy had a search for lower electronic states. rev-vdW-DF2's also tested for a magnet, and the other methods have spin only where it found one. In a bond or a structure the slab's atoms are marked (s) and the layer's (l), and z is from the slab's highest atom under the layer alone. Atoms count as bonded within 1.22 times the sum of their covalent radii plus 0.1 Å, and hollows of different stacking aren't told apart. Wavenumbers are with the slab held still, so by the reduced mass the stretch of a bond to one of its atoms is too low, by up to about half where that atom is much the lighter. The layer is held still too, so the stretch of a heavy atom's bond to one of its light atoms can be several times too low. The layer serves as the surface. Its atoms stay near their places in the lowest arrangement found in which all touch the slab, and none of the slab's moves by over about 1.8 Å. Each energy is taken against that layer alone. Whatever the equation names is added to the whole layer. Whether such a layer would form, or last at a process's temperature, isn't tested here. Each reactant and product is at its lowest found, in a cell of its own with the whole layer.", "the_layer_alone_in_rev-vdW-DF2": {"copies_by_their_bonds": {"Si to 3 Ni and 2 Si": 5, "Si to 1 Ni": 4, "Si to 2 Ni": 3, "Si to 2 Ni and 1 Si": 2, "Si to 3 Ni and 3 Si": 1, "Si to 3 Ni": 1}, "contacts_of_bonding_length_between_copies": {"Si–Si": 23}}, "search": "The learned potential PET-MAD began 18 scans and 40 guesses with the bonds half made, and refined the lowest. DFT tried 3 of its lowest paths, and a lower one may exist. Moves between sites are taken to be faster than the step.", "known_errors": ["Against 15 barriers of small molecules on Ru, Rh, Ir and NiAl, derived from measurements (three are those of functionals that match molecular beams, one of them RPBE), the mean absolute error was 0.41 eV (46% of the mean size) in rev-vdW-DF2, 0.50 (55%) in r²SCAN+rVV10, 0.35 (39%) in optB88-vdW and 0.16 (18%) in RPBE. On average rev-vdW-DF2 put the 7 from the gas 0.56 eV (77%) too low, the 5 splittings on the surface 0.29 eV (31%) too low and the 3 recombinations 0.28 eV (22%) too high. In rev-vdW-DF2, 29 differences between them of over 0.2 eV (0.87 on average) were 58% off, and 86% had the right sign. So rev-vdW-DF2 missed our pass mark (0.2 eV and 25%, with differences under 50% off and 85% right in sign). RPBE met it. Trends between faces are barely tested. No measured case had a halogen, a precursor or a large ligand, or was on Mo or a silicide.", "That check is of clean faces. Among spectators only two values were checked, water's binding among O on Ru and CO's barrier to burning among O on Rh (with 0.44 of a layer, against the measured 0.5), and the mean absolute error was 0.18 eV (20% of the mean size) in rev-vdW-DF2, 0.33 (37%) in r²SCAN+rVV10, 0.18 (21%) in optB88-vdW and 0.27 (30%) in RPBE. These are too few for a pass.", "A lower arrangement may exist. A fragment that is no step's reactant has seldom had such a start.", "Of 161 random states and tops on covered faces, a search twice as long from another seed found one lower by over 0.1 eV for 29 (18%), by 1.12 eV at most, and only a higher one for 25. It found one for 1 of the 2 that had none.", "In 14 random cases with no spin in the narrower cells, VASP's r²SCAN+rVV10 gave the saddles' heights over their two ends within 0.008 eV of this program's on average (1.0% of their mean size), and 0.04 eV at worst."], "outcome": "The top is a saddle that was converged on DFT's forces, with a negative curvature along its mode. DFT relaxations from its two sides gave the structures before and after it. Those could stop at 0.05 eV/Å, so either may be a shelf and no true minimum.", "top_above_the_reactants_eV": {"covered": {"rev-vdW-DF2": 1.75, "r²SCAN+rVV10": 1.95, "optB88-vdW": 1.83, "RPBE": 1.7, "range": "0.25 eV, 14% of their mean size (0.20 eV without RPBE)"}, "clean": {"rev-vdW-DF2": 1.26, "r²SCAN+rVV10": 1.33, "optB88-vdW": 1.29, "RPBE": 1.61}}, "top_above_the_products_eV": {"covered": {"rev-vdW-DF2": 0.48, "r²SCAN+rVV10": 0.78, "optB88-vdW": 0.47, "RPBE": 0.54, "range": "0.31 eV, 55% of their mean size (0.31 eV without RPBE)"}, "clean": {"rev-vdW-DF2": 0.4, "r²SCAN+rVV10": 0.43, "optB88-vdW": 0.43, "RPBE": 0.64}}, "reaction_energy_eV": {"covered": {"rev-vdW-DF2": 1.27, "r²SCAN+rVV10": 1.17, "optB88-vdW": 1.36, "RPBE": 1.17, "range": "0.19 eV, 15% of their mean size (0.19 eV without RPBE)", "signs": "agree"}, "clean": {"rev-vdW-DF2": 0.86, "r²SCAN+rVV10": 0.89, "optB88-vdW": 0.86, "RPBE": 0.97}}, "rise_of_the_top_from_the_clean_face_eV": {"rev-vdW-DF2": 1.02, "r²SCAN+rVV10": 1.28, "optB88-vdW": 0.9, "RPBE": 0.89, "range": "0.39 eV, 38% of their mean size (0.38 eV without RPBE)", "signs": "agree"}, "rates": {"about": "By transition-state theory, at kT/h over the highest in free energy of the top and the two sides, with no tunnelling, diffusion or count of equivalent paths. Where two fragments meet, a constant is per site, and is to be multiplied by both coverages. The adsorbate's atoms vibrate harmonically on a rigid slab, with imaginary modes and those under 50 cm⁻¹ raised to that, which understates the entropy of what is loosely bound. They leave out the layer's own vibrations and the entropy of its arrangements.", "°C": [200, 300, 400], "forward": {"rev-vdW-DF2_zero_point_change_to_the_top_eV": -0.12, "rev-vdW-DF2_prefactor_over_the_top_at_300_°C_per_s": "1.3e+13", "log10_rate_constant_per_s": {"rev-vdW-DF2": [-4.3, -1.2, 1.0], "r²SCAN+rVV10": [-6.5, -3.0, -0.5], "optB88-vdW": [-5.2, -1.9, 0.4], "RPBE": [-3.8, -0.8, 1.3], "range": [2.7, 2.2, 1.8], "range_without_RPBE": [2.2, 1.8, 1.5]}}, "backward": {"rev-vdW-DF2_zero_point_change_to_the_top_eV": -0.08, "rev-vdW-DF2_prefactor_over_the_top_at_300_°C_per_s": "1.5e+12", "log10_rate_constant_per_s": {"rev-vdW-DF2": [7.9, 8.6, 9.2], "r²SCAN+rVV10": [4.6, 6.0, 6.9], "optB88-vdW": [8.0, 8.8, 9.3], "RPBE": [7.3, 8.2, 8.8], "range": [3.4, 2.8, 2.4], "range_without_RPBE": [3.4, 2.8, 2.4]}}}, "in_rev-vdW-DF2": {"apart": {"SiCl*": "Si to 3 Si", "H*": "H to 1 Si", "HCl*": "no bond to the slab", "Si*": "Si to 4 Si"}, "along_the_path": {"before": {"eV_against_the_top_on_the_structures_mesh": -0.89, "parting_Si1–Cl2_Å": 2.15, "forming_Cl2–H3_Å": 3.45, "bonded": "Si to 3 Si; H to 1 Si"}, "top": {"eV_against_the_top_on_the_structures_mesh": 0.0, "parting_Si1–Cl2_Å": 2.62, "forming_Cl2–H3_Å": 1.51, "bonded": "Si to 3 Si; H to 1 Si"}, "after": {"eV_against_the_top_on_the_structures_mesh": -0.17, "parting_Si1–Cl2_Å": 3.65, "forming_Cl2–H3_Å": 1.31, "bonded": "Si to 3 Si"}}, "at_the_top": {"bonds_to_the_slab_Å": {"Si1–Si(l)": [2.41, 2.44, 2.59], "H3–Si(l)": [1.87]}, "own_bonds_Å": {"Si1–Cl2": 2.62, "Cl2–H3": 1.51}, "bader_charge_e": 0.06, "bader_charges_e": {"Si1": 0.31, "Cl2": -0.42, "H3": 0.17}, "work_function_eV": {"the_layer_alone": 4.84, "with_it": 5.11}, "wavenumbers_cm-1": "381i 60 103 186 227 245 519 595 767", "structure_Å": "Si1 0.00 0.00 2.97; Cl2 -1.00 -1.51 4.86; H3 -0.96 -2.70 3.93; Si(l) -2.07 0.38 1.75; Si(l) 0.44 0.51 0.47; Si(l) 0.50 -1.97 1.66; Si(l) -0.99 -3.75 2.39"}}, "notes": ["The equation's Si* is a further atom on the whole layer, which is often bound more weakly than the layer's own, and its coverage isn't the layer's.", "HCl* is bound differently on the clean face (Cl to 1 Ni), so the two faces' values are of unlike states."], "doubts": ["Some of these results are doubtful; see the notes after them."], "notes_on_the_results": {"doubts": ["SiCl* moves an atom of the slab or the layer by 0.84 Å, so it doesn't simply lie on the face as that was cut.", "In rev-vdW-DF2 1 of 5 starts of HCl* on the clean face didn't stay as they were. The lowest of those became Cl* + H*, 0.93 eV below the given state, which may be short-lived.", "Si* on the clean face moves an atom of the slab by 0.76 Å, so it doesn't simply lie on the face as that was cut."]}, "run_times": ["a search for a fragment's layers with the learned potential PET-MAD (97 atoms): 3,870 s on 16 vCPUs (AMD EPYC).", "anneals by molecular dynamics, and relaxations with a learned potential, and not DFT (88 atoms): 92 s on one shared H100.", "relaxations with a learned potential, and not DFT (88 atoms): 1 s on one shared H100.", "rev-vdW-DF2 relaxation of a slab in our DFT code, 5 runs (88 atoms): 44 to 110 s each on 16 vCPUs (AMD EPYC, Intel Xeon).", "rev-vdW-DF2 single point on a slab in our DFT code, with a search for lower electronic states, 4 runs (88 to 91 atoms): 24 to 1,283 s each on 16 vCPUs (AMD EPYC, Intel Xeon).", "a search for a fragment's poses with the learned potential PET-MAD (90 atoms): 194 s on 16 vCPUs (AMD EPYC).", "a search for a step's saddles with the learned potential PET-MAD (91 atoms): 2,419 s on 16 vCPUs (AMD EPYC).", "rev-vdW-DF2 search for a saddle and its ends in our DFT code, with the learned potential PET-MAD choosing the steps (91 atoms): 1,259 s on 16 vCPUs (Intel Xeon).", "r²SCAN+rVV10 single point on a slab in our DFT code, with a search for lower electronic states, 2 runs (88 to 91 atoms): 166 to 180 s each on 16 vCPUs (AMD EPYC).", "optB88-vdW single point on a slab in our DFT code, with a search for lower electronic states, 2 runs (88 to 91 atoms): 46 to 159 s each on 16 vCPUs (AMD EPYC, Intel Xeon).", "RPBE single point on a slab in our DFT code, with a search for lower electronic states, 2 runs (88 to 91 atoms): 32 to 42 s each on 16 vCPUs (AMD EPYC).", "rev-vdW-DF2 force constants of an adsorbate by finite differences in our DFT code (91 atoms): 357 s on 16 vCPUs (AMD EPYC)."]}